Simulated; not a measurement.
{"guest": "O", "face": "RhAl(110)", "about": "O on the face and between the atoms under it. That bears on whether it gathers at the face of a growing film of RhAl, or is buried in it. The face was cut from the crystal with a = 2.99 Å, with Al and Rh outermost.", "coverage": "4 O atoms in the cell, or 5.3 on each nm². One goes under the face while the others stay on their sites.", "method": "Plane-wave PAW DFT in VASP 6.6.1, with its usual datasets at 450 eV. rev-vdW-DF2 made the structures, from the proposals of the learned potential PET-MAD. RPBE, BEEF-vdW and r²SCAN+rVV10 are single points on those, with all lengths scaled to each one's own lattice. The face is an ideal one, in a small cell with no other defect, and energies are electronic unless they say otherwise. The slab is Al36Rh36, 10.7 Å thick with its lowest 24 atoms held, in a cell of 0.76 nm² by 24.1 Å. Its k-mesh is 3×3 for structures and 4×4 shifted for energies, which are extrapolated from a Gaussian smearing of 0.2 eV, and have a dipole correction. The slab's runs have no spin, and each state was tested for a magnet from one start in rev-vdW-DF2. Against rev-vdW-DF2's, lengths are +1.1% in RPBE, +0.7% in BEEF-vdW, -0.5% in r²SCAN+rVV10. A depth is measured from the surface that a ball of radius 4 Å traces as it rolls over the film's nuclei. An atom is on the face where that is negative, shallow down to 2.15 Å, and deep from there to 4.3 Å.", "search": "PET-MAD relaxed 64 layers on the lone atom's sites, and DFT 2 of them. The layer is the lowest whose atoms all stay apart and on the face. The atom that goes under is PET-MAD's most weakly bound, among those whose removal moves no other by over 0.9 Å, if there are any. PET-MAD relaxed 480 starts of that atom, on the face and under it, and found 85 minima that leave the other atoms on their sites. DFT relaxed the lowest few of each zone, and also started in up to three shallow holes where PET-MAD has no minimum. A zone's state is the lowest that ended there. Any structure in which whole planes of the film had slid was set aside, even if lower, since these values are for the unfaulted film. PET-MAD then tried 96 bands between near minima, and 48 pushes of the atom. A top is the highest saddle that DFT converged on the lowest route that was found between two states, and was followed down on both sides. A route may begin at any site on the face whose depth is less than −0.8 Å, since moves along the face are taken to be easier. A lower state or route may exist, and a hop this near the face needn't have the bulk's barrier. Last, as a test, each buried state with a film atom over 0.6 Å off its clean site was shaken at random, by about 0.08 Å an atom, and relaxed again. One such shake can miss an unstable state.", "known_errors": ["Our check against measurements, mostly quoted ones, had only lone atoms in pure metals, with no halogen and only two on a lattice site. It added the interstitials' zero-point energies. For the deepest H's energy against the enthalpy of solution in the bulk, in 14 cases (H), rev-vdW-DF2 was off by a mean 0.11 eV (24% of their mean size), and by 21% in the changes between them, which met our mark. The first figure is 42% in RPBE, 52% in BEEF-vdW and 23% in r²SCAN+rVV10. For the face's state against the deepest, beside the enthalpy of segregation, in 15 cases (C, S, Si and H), rev-vdW-DF2 was off by a mean 0.29 eV (23% of their mean size), and by 56% in the changes between them, which missed our mark. The first figure is 25% in RPBE, 25% in BEEF-vdW and 30% in r²SCAN+rVV10. Those on a lattice site were off by 0.70 eV (50%) and 0.75 eV (79%), against measurements that we had marked beforehand as weak.", "For the barriers against measured ones, most of which are of diffusion in the bulk and were set beside the inner hop's, in 15 cases (C, H, N and O), rev-vdW-DF2 was off by a mean 0.24 eV (18% of their mean size), and by 34% in the changes between them, which missed our mark. The first figure is 17% in RPBE, 19% in BEEF-vdW and 19% in r²SCAN+rVV10.", "In random samples, the differences between a case's states and tops moved by a mean 0.01 eV (1% of their mean size) and at most 0.10 eV, in 174 cases, with two more k-points each way in rev-vdW-DF2. Lone atoms' formation energies then moved by a mean 0.01 eV (1% of their mean size) and at most 0.14 eV, in 171 cases. The Bader charges' grid wasn't tested.", "Our DFT code, a second code with its own datasets, differed on the energies between states and tops by a mean 0.02 eV (1% of their mean size) and at most 0.14 eV, in 122 cases, and in r²SCAN+rVV10 by a mean 0.02 eV (1% of their mean size) and at most 0.15 eV, in 122 cases. It didn't repeat the formation energies.", "On lattice sites, a larger slab moved those differences in rev-vdW-DF2 by a mean 0.11 eV (13% of their mean size) and at most 0.53 eV, in 18 cases, and the formation energies by a mean 0.09 eV (5% of their mean size) and at most 0.59 eV, in 20 cases.", "Between the atoms, a larger slab moved those differences in rev-vdW-DF2 by a mean 0.08 eV (4% of their mean size) and at most 0.37 eV, in 9 cases, and the formation energies by a mean 0.05 eV (4% of their mean size) and at most 0.20 eV, in 9 cases.", "With three times the starts, on the same potential, 1 of 119 states and 1 of 15 tops were new or over 0.05 eV lower."], "states": {"on the face": {"mean_formation_energy_eV": {"from": "H2O less H2, in the gas", "rev-vdW-DF2": -0.75, "RPBE": -0.37, "BEEF-vdW": -0.69, "r²SCAN+rVV10": -0.81, "range": "0.44 eV, 67% of their mean size", "signs": "agree"}, "in_rev-vdW-DF2": {"depth_Å": -1.32, "height_over_the_clean_face's_outermost_atoms_Å": 1.13, "nearest_neighbours_Å": {"Al": [1.79, 1.8]}, "nearest_other_guest_Å": 3.06, "bader_charge_e": -1.43, "largest_move_of_a_film_atom_Å": 0.24, "strain_energy_of_the_film_without_its_guests_on_the_structures_mesh_eV": 0.76, "wavenumbers_cm-1": "177 472 561", "it_and_its_neighbours_Å": "O 0.00 0.00 1.13; Al -0.92 1.23 0.21; Al 0.09 -1.47 0.10; O -1.20 2.81 1.02; O 2.99 4.23 1.13; O -4.18 -1.42 1.02"}}, "shallow": {"energy_over_that_on_the_face_eV": {"rev-vdW-DF2": 2.13, "RPBE": 2.32, "BEEF-vdW": 2.2, "r²SCAN+rVV10": 2.28, "range": "0.19 eV, 9% of their mean size", "signs": "agree"}, "in_rev-vdW-DF2": {"depth_Å": 0.74, "height_over_the_clean_face's_outermost_atoms_Å": -0.89, "nearest_neighbours_Å": {"Al": [1.83, 1.83], "Rh": [2.25, 2.27]}, "nearest_other_guest_Å": 2.73, "bader_charge_e": -1.38, "largest_move_of_a_film_atom_Å": 0.6, "strain_energy_of_the_film_without_its_guests_on_the_structures_mesh_eV": 1.82, "wavenumbers_cm-1": "280 303 616", "it_and_its_neighbours_Å": "O 0.00 0.00 -0.89; Al -0.96 -0.59 0.55; Al 1.25 0.33 -2.19; Rh -1.41 1.04 -2.30; Rh 0.91 1.92 -0.09; O -4.00 -3.09 1.12; O 0.28 -1.70 1.23; O -1.60 0.96 1.12"}}, "deep": {"energy_over_that_on_the_face_eV": {"rev-vdW-DF2": 3.38, "RPBE": 3.52, "BEEF-vdW": 3.5, "r²SCAN+rVV10": 3.8, "range": "0.42 eV, 12% of their mean size", "signs": "agree"}, "in_rev-vdW-DF2": {"depth_Å": 2.87, "height_over_the_clean_face's_outermost_atoms_Å": -3.13, "nearest_neighbours_Å": {"Al": [1.81, 1.82], "Rh": [2.05, 2.07]}, "nearest_other_guest_Å": 4.81, "bader_charge_e": -1.45, "largest_move_of_a_film_atom_Å": 0.63, "strain_energy_of_the_film_without_its_guests_on_the_structures_mesh_eV": 2.58, "wavenumbers_cm-1": "353 535 563", "it_and_its_neighbours_Å": "O 0.00 0.00 -3.13; Al 0.78 1.24 -2.07; Al -1.28 0.50 -4.31; Rh -0.96 -1.18 -1.75; Rh 1.50 -0.20 -4.54; O 1.87 3.10 1.15; O -0.05 -3.87 1.15; O -1.39 -1.07 1.35"}}}, "barriers": {"rates": "By transition-state theory for one atom, at kT/h over the highest in free energy of the top and the two states, with no tunnelling or count of equivalent paths. Only that atom vibrates, harmonically and as in rev-vdW-DF2, with modes under 50 cm⁻¹ raised to that. At a top it has the two modes across its own motion.", "°C": [200, 300, 400], "from the face to the shallow state": {"route": "PET-MAD's route has 1 saddle. DFT tried the tops of 3 routes.", "inward": {"barrier_eV": {"rev-vdW-DF2": 2.26, "RPBE": 2.41, "BEEF-vdW": 2.32, "r²SCAN+rVV10": 2.48, "range": "0.22 eV, 9% of their mean size"}, "rev-vdW-DF2_zero_point_change_to_the_top_eV": -0.02, "rev-vdW-DF2_prefactor_at_300_°C_per_s": "5.2e+12", "log10_rate_constant_per_s": {"rev-vdW-DF2": [-11.2, -7.0, -4.1], "RPBE": [-12.8, -8.3, -5.2], "BEEF-vdW": [-11.8, -7.5, -4.5], "r²SCAN+rVV10": [-13.5, -8.9, -5.7], "range": [2.3, 1.9, 1.6]}}, "outward": {"barrier_eV": {"rev-vdW-DF2": 0.13, "RPBE": 0.09, "BEEF-vdW": 0.12, "r²SCAN+rVV10": 0.2, "range": "0.11 eV, 81% of their mean size"}, "rev-vdW-DF2_zero_point_change_to_the_top_eV": -0.02, "rev-vdW-DF2_prefactor_at_300_°C_per_s": "5.9e+12", "log10_rate_constant_per_s": {"rev-vdW-DF2": [11.6, 11.8, 12.0], "RPBE": [12.0, 12.1, 12.3], "BEEF-vdW": [11.7, 11.9, 12.1], "r²SCAN+rVV10": [10.8, 11.2, 11.5], "range": [1.2, 0.9, 0.8]}}, "top_in_rev-vdW-DF2": {"depth_Å": 0.23, "height_over_the_clean_face's_outermost_atoms_Å": -0.42, "nearest_neighbours_Å": {"Al": [1.76, 2.11], "Rh": [2.15, 2.16]}, "nearest_other_guest_Å": 2.76, "bader_charge_e": -1.32, "largest_move_of_a_film_atom_Å": 0.87, "strain_energy_of_the_film_without_its_guests_on_the_structures_mesh_eV": 1.78, "wavenumbers_cm-1": "367 497", "it_and_its_neighbours_Å": "O 0.00 0.00 -0.42; Al -1.25 -0.43 0.74; Al 1.14 0.40 -2.16; Rh 0.78 1.99 -0.23; Rh 1.89 -1.02 -0.22; O 1.33 5.20 1.13; O -0.76 -2.04 1.28; O -1.90 1.12 1.30"}, "minima_on_its_two_sides_in_rev-vdW-DF2": {"outer": {"is": "on the face", "depth_Å": -1.2, "eV_against_the_top_on_the_structures_mesh": -1.31}, "inner": {"is": "shallow", "depth_Å": 0.54, "eV_against_the_top_on_the_structures_mesh": -0.03}}}, "from the shallow state to the deep state": {"route": "PET-MAD's route has 2 saddles, of which DFT tried the highest 2. DFT tried the tops of 3 routes.", "inward": {"barrier_eV": {"rev-vdW-DF2": 1.56, "RPBE": 1.42, "BEEF-vdW": 1.49, "r²SCAN+rVV10": 1.72, "range": "0.30 eV, 19% of their mean size"}, "rev-vdW-DF2_zero_point_change_to_the_top_eV": -0.01, "rev-vdW-DF2_prefactor_at_300_°C_per_s": "5.0e+12", "log10_rate_constant_per_s": {"rev-vdW-DF2": [-3.9, -1.0, 1.1], "RPBE": [-2.4, 0.3, 2.1], "BEEF-vdW": [-3.1, -0.3, 1.6], "r²SCAN+rVV10": [-5.6, -2.4, -0.2], "range": [3.2, 2.7, 2.3]}}, "outward": {"barrier_eV": {"rev-vdW-DF2": 0.31, "RPBE": 0.22, "BEEF-vdW": 0.18, "r²SCAN+rVV10": 0.21, "range": "0.13 eV, 57% of their mean size"}, "rev-vdW-DF2_zero_point_change_to_the_top_eV": -0.02, "rev-vdW-DF2_prefactor_at_300_°C_per_s": "7.7e+12", "log10_rate_constant_per_s": {"rev-vdW-DF2": [9.8, 10.3, 10.7], "RPBE": [10.8, 11.2, 11.4], "BEEF-vdW": [11.1, 11.5, 11.7], "r²SCAN+rVV10": [10.8, 11.2, 11.5], "range": [1.3, 1.2, 1.0]}}, "top_in_rev-vdW-DF2": {"depth_Å": 2.15, "height_over_the_clean_face's_outermost_atoms_Å": -2.31, "nearest_neighbours_Å": {"Al": [1.75, 1.76], "Rh": [2.09]}, "nearest_other_guest_Å": 3.92, "bader_charge_e": -1.42, "largest_move_of_a_film_atom_Å": 0.43, "strain_energy_of_the_film_without_its_guests_on_the_structures_mesh_eV": 2.21, "wavenumbers_cm-1": "367 749", "it_and_its_neighbours_Å": "O 0.00 0.00 -2.31; Al 0.85 -1.51 -2.04; Al -0.27 1.72 -2.06; Rh -1.98 -0.68 -2.26; O 1.60 3.77 1.15; O -0.44 -3.39 1.20; O -1.98 -0.71 1.00"}, "minima_on_its_two_sides_in_rev-vdW-DF2": {"outer": {"is": "shallow", "depth_Å": 0.73, "eV_against_the_top_on_the_structures_mesh": -1.56}, "inner": {"is": "deep", "depth_Å": 2.58, "eV_against_the_top_on_the_structures_mesh": -0.17}}}}, "run_times": ["rev-vdW-DF2 single points on a crystal at several volumes in VASP (2 atoms): 419 s on 16 vCPUs (AMD EPYC).", "RPBE single points on a crystal at several volumes in VASP (2 atoms): 27 s on 16 vCPUs (AMD EPYC).", "BEEF-vdW single points on a crystal at several volumes in VASP (2 atoms): 402 s on 16 vCPUs (AMD EPYC).", "r²SCAN+rVV10 single points on a crystal at several volumes in VASP (2 atoms): 111 s on 16 vCPUs (AMD EPYC).", "a search with the learned potential PET-MAD, 9 runs (72 to 76 atoms): 16 to 4,400 s each on 16 vCPUs (AMD EPYC, Intel Xeon).", "rev-vdW-DF2 relaxation of a slab in VASP, with the learned potential PET-MAD choosing the steps, 19 runs (72 to 76 atoms): 542 to 3,924 s each on 16 vCPUs (AMD EPYC, Intel Xeon).", "rev-vdW-DF2 single point on a slab in VASP, with Bader's charges by critic2, 10 runs (72 to 76 atoms): 408 to 936 s each on 16 vCPUs (AMD EPYC, Intel Xeon).", "RPBE, BEEF-vdW and r²SCAN+rVV10 single points on a slab in VASP, 6 runs (72 to 76 atoms): 3,312 to 7,582 s each on 16 vCPUs (AMD EPYC, Intel Xeon).", "rev-vdW-DF2 test for spin in VASP (72 atoms): 9,857 s on 16 vCPUs (AMD EPYC).", "rev-vdW-DF2 test for spin, force constants of a guest, and single point without it in VASP, 6 runs (76 atoms): 3,209 to 4,393 s each on 16 vCPUs (AMD EPYC, Intel Xeon).", "rev-vdW-DF2 search for a saddle in VASP, with the learned potential PET-MAD choosing the steps, 7 runs (76 atoms): 1,893 to 4,570 s each on 16 vCPUs (AMD EPYC, Intel Xeon).", "rev-vdW-DF2 relaxations from a saddle's two sides in VASP, with the learned potential PET-MAD choosing the steps, 2 runs (76 atoms): 2,955 to 6,030 s each on 16 vCPUs (AMD EPYC).", "rev-vdW-DF2 relaxation of a molecule, and its single points in four functionals, in VASP, 2 runs (2 to 3 atoms): 132 to 209 s each on 16 vCPUs (AMD EPYC)."]}